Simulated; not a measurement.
{"formula": "CoSn6Sb", "space_group": "C2/m", "property": "Bader charges", "method": {"name": "r²SCAN, with Bader's analysis of the density", "program": "our DFT code", "known_error": "In our tests on over 100 crystals, our DFT code's and VASP's mean charges of an element differed by 0.01 e in the median, and by about 0.3 e at most, in perchlorates, where our DFT code's match a calculation with all the electrons."}, "notes": ["Sites are numbered by element in the order of the structure's list, and are given only where an element's atoms differ by 0.05 e or more.", "A Bader charge is not an oxidation state: in a salt it's usually smaller, and in an alloy it also counts how the atoms share the space.", "Our own script averages the atoms' charges, and gives any maximum of the density on a bond between two like atoms of a non-metal or metalloid to those atoms.", "Electrons between the atoms, as in an electride, count as an atom's unless the density has a maximum there.", "The values leave out spin–orbit coupling.", "The remaining notes are on the crystal's structure and ground state.", "r²SCAN puts the magnetic metals Cr, Fe and Co too low in energy beside many of their compounds, so one that has been made can seem unstable, most of all where that element is among its competing phases. r²SCAN puts grey tin, the reference for Sn, about 0.1 eV per atom too far below white tin, the metal (against the real difference in Mehl et al., arXiv:2010.07168). So a metal's formation energy can be about 0.1 eV too high for each Sn atom, as our fit to measured intermetallics also finds, with a wide scatter. That changes its energy above the hull only where elemental Sn is a competing phase."], "values": {"mean_charges_e": {"Co": -0.56, "Sn": 0.17, "Sb": -0.44}, "charges_of_unlike_sites_e": {"Sn1": 0.12, "Sn2": 0.21, "Sn3": 0.17, "Sn4": 0.17}, "mean_basin_volumes_Å3": {"Co": 15.6, "Sn": 28.5, "Sb": 34.3}}, "structure": {"cell": {"a": 13.833, "b": 9.423, "c": 9.63, "beta": 134.6}, "sites": [["Co", "4e", 0.25, 0.25, 0], ["Sn", "4i", 0.1085, 0, 0.2378], ["Sn", "4i", 0.2028, 0, 0.043], ["Sn", "8j", 0.0346, 0.3418, 0.8848], ["Sn", "8j", 0.1447, 0.1588, 0.6762], ["Sb", "4f", 0.25, 0.25, 0.5]], "relaxed_in": "r²SCAN", "starting_structure": "a calculated one from the Alexandria database"}, "ground_state": {"method": "r²SCAN", "program": "our DFT code", "energy_above_hull_meV_per_atom": 158, "magnetic_order": "none"}, "run_times": {"this_property": ["Our DFT code, r²SCAN single point with Bader charges (16 atoms, 6×6×6 k-mesh): 29 s on 16 vCPUs (Intel Xeon)."]}}